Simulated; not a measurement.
{"formula": "NaC4N3", "space_group": "P-1", "property": "lattice thermal conductivity", "of": {"temperature_K": 300}, "method": {"name": "the phonons' Boltzmann equation with three-phonon, four-phonon and isotope scattering, and wave-like tunnelling between branches, on forces from r²SCAN", "program": "The DFT code, phono3py 4.13 and FourPhonon 1.3, with our own scripts for the force constants", "known_error": "In our tests near 300 K, some in PBEsol, crystals that were too anharmonic for this method or had imaginary modes came out at 0.3 to 4 times the measured value."}, "notes": ["The crystal is taken as perfectly ordered, and any mixing of its elements on one kind of site, as in a solid solution, would usually lower the conductivity, and greatly if their masses differ widely.", "An element's sites are numbered in the order in which the structure lists them.", "Wavevectors q are in the reciprocal axes of the conventional cell.", "The remaining notes are on the crystal's structure and ground state.", "The gap in r²SCAN is typically 20 to 30% too narrow, by our tests."], "caution": "Some of these results are doubtful; see the notes after them.", "structure": {"cell": {"a": 3.693, "b": 7.672, "c": 9.248, "alpha": 73.89, "beta": 90, "gamma": 80.22}, "sites": [["Na", "2i", 0.1792, 0.1517, 0.3409], ["C", "2i", 0.2345, 0.2299, 0.9494], ["C", "2i", 0.2516, 0.1825, 0.7003], ["C", "2i", 0.2871, 0.2926, 0.7945], ["C", "2i", 0.3585, 0.4706, 0.7334], ["N", "2i", 0.1901, 0.182, 0.0774], ["N", "2i", 0.2235, 0.0913, 0.6206], ["N", "2i", 0.4161, 0.6196, 0.684]], "relaxed_in": "r²SCAN", "starting_structure": "a calculated one from the Materials Project"}, "values": {"conductivity_W_per_m_K": null}, "ground_state": {"method": "r²SCAN", "program": "dft", "energy_above_hull_meV_per_atom": 304, "magnetic_order": "none"}, "notes_on_the_results": {"notes": ["The conductivity isn't settled, since the calculation gives its phonons a mean width of 19.9% of their frequencies, counting none as over 100%, which is too wide for the method, whose limit is 8%. That width may be the method's error, since the crystal has stiff bonds, with phonons up to 2303 cm⁻¹, and where such bonds swing, as in a molecular ion, this method can overstate four-phonon scattering. Without four-phonon scattering, whose calculated rates are unsure once they are so high, the mean width would be 2.7%. The fitted force constants give no imaginary phonon.", "The mesh of phonons is too coarse for it. The solution itself came to 1.28 W/(m K), as a mean over directions. That and the figures below may be far off, and count as no values. In our tests, crystals that were too anharmonic mostly came out at 0.4 to 0.9 times their measured conductivities, but CuI at 4 times. The force constants were fitted to the forces in 142 randomly displaced supercells, with Born charges found by perturbation theory with r²SCAN.", "By direction, the solution came to 0.71 W/(m K) along a, 1.59 along b and 1.77 along c, and its principal values are 0.45, 1.54 and 1.84. The lowest lies 19° from the normal to b and c.", "The heat capacity is 1.74 MJ/(m³ K). In displacements as large as classical thermal motion's, the cubic forces are 16% of the harmonic ones. The strongest bonds set that figure, which says little of a loosely held atom. Over all the modes, most of which carry little heat, the phonons' widths are on average 19.9% of their frequencies, and would be 2.7% without four-phonon scattering. Four-phonon collisions make 56% of the scattering of those that carry the heat.", "Half of the heat is carried by phonons below 44 cm⁻¹, and nine tenths below 119, in a spectrum that reaches 2303 and whose widest gap runs from 1280 to 2209. Half is carried by free paths of over 4.4 nm, in modes that hold 1.0% of the heat capacity. Half is carried by phonons that are faster than 2.5 km/s, and half by those that live longer than 1.5 ps. These medians follow whichever modes still carry the heat, so more scattering can raise them. Those figures are of the mean over directions. In the worst one, half of the heat is carried by modes that hold 1.0% of the heat capacity, and the carriers' velocities have a median component that way of 1.4 km/s, and their lifetimes a median of 1.1 ps. In the best, those are 0.69%, 2.1 km/s and 1.2 ps.", "By frequency, in steps of 20 cm⁻¹ from zero, the shares of the heat are 24, 21, 19, 11, 9, 6, 3, 1 and 2%, with 4% above 180. By branch, counted from the lowest at each wavevector, the first 6 carry 31, 26, 12, 5, 2 and 2%, and the other 42 together 22%.", "These are the 8 modes with the largest shares of the heat on this mesh of 455 wavevectors, each with its number of equivalent wavevectors, its frequency, speed and lifetime, and their joint share: branch 1 at q = (1/13, 0, 0), ×2, 2 cm⁻¹, 5.7 km/s, 14 ps, 12.7%; branch 2 at q = (0, 1/7, 0), ×2, 16 cm⁻¹, 2.9 km/s, 12 ps, 2.4%; branch 2 at q = (1/13, 0, 0), ×2, 14 cm⁻¹, 2.5 km/s, 12 ps, 2.0%; branch 3 at q = (1/13, 0, 0), ×2, 26 cm⁻¹, 3.9 km/s, 4.7 ps, 1.9%; branch 3 at q = (0, 1/7, 0), ×2, 33 cm⁻¹, 5.2 km/s, 2.5 ps, 1.6%; branch 1 at q = (1/13, −1/7, 0), ×2, 10 cm⁻¹, 3.3 km/s, 6.5 ps, 1.5%; branch 2 at q = (0, 0, 1/5), ×2, 18 cm⁻¹, 2.4 km/s, 9.1 ps, 1.4%; branch 2 at q = (1/13, 1/7, 0), ×2, 21 cm⁻¹, 2.7 km/s, 6.8 ps, 1.2%. The modes nearest Γ also stand for the longer waves that the mesh misses, so their shares, and those of the lowest frequencies, depend on the mesh. The four-phonon rates are sampled at random, so the lifetime and share of a mode that is scattered mostly that way can be far off.", "It would be 85% higher without four-phonon scattering, the same with one isotope of each element, and the same by relaxation times, which treat every collision as resisting the flow. Tunnelling between modes gives 60% of it, or 0.77 W/(m K), which is left out of the shares of the heat above. Our own correction for the longest sound waves, which phono3py's mesh samples poorly, gives 6% of the conductivity. In grains of 100 nm, whose walls scatter every phonon, it is 1.21 W/(m K), or 95% as much. That includes 0.77 W/(m K) of tunnelling, which was calculated again with the walls' scattering added to the modes' widths. Of the heat in those grains, tunnelling aside, half is carried below 49 cm⁻¹ and nine tenths below 125, and the lowest three branches carry 64%. With tunnelling, the conductivity within such a grain is 0.65 W/(m K) along a, 1.47 along b and 1.73 along c. Tunnelling isn't calculated again for the mean values without four-phonon scattering and with one isotope of each element, but is held at 0.77 W/(m K).", "By the fitted force constants, the lowest optical mode at Γ is 52 cm⁻¹, with 59% of its kinetic energy on N (27% on N3 and 17% on N1), 23% on C (11% on C4) and 19% on Na; and the lowest mode of the waves that double the cell, at q = (0, 0, 1/2), is 24 cm⁻¹, moving the atoms mostly along a, with 43% of its kinetic energy on N (19% on N3 and 19% on N2), 30% on Na and 28% on C (11% on C4 and 11% on C2). Under 40 cm⁻¹ the fit can be off by tens of cm⁻¹, and can hide a weak instability. A mode can be low because its atoms are heavy, so these shares needn't show which atom is held most loosely.", "At 300 K its phonons are strongly damped. Heat then also shifts their frequencies, which is left out, and can change the value by a third or more. The widths and the four-phonon share may be too high, and the conductivity too low, since the crystal has stiff bonds, with phonons up to 2303 cm⁻¹, and where such bonds swing, as in a molecular ion, this method can overstate four-phonon scattering.", "In its harmonic spectrum, by frozen waves, a mode at Γ or on the zone's boundary is too soft, beside the calculation's noise, to be sure of its frequency or that it's real."]}, "run_times": {"this_property": ["Drawing of randomly displaced supercells: 2 s on 4 vCPUs (AMD EPYC).", "r²SCAN single point, 116 runs: from 4 s (48 atoms, 8 k-points) to 22 s (64 atoms, 2×2×2 k-mesh) on 16 vCPUs, summing to 19 min.", "r²SCAN single point, 30 runs (4 k-points): from 17 s (48 atoms) to 42 s (64 atoms) on 4 vCPUs (Intel Xeon), summing to 12 min.", "r²SCAN DFPT permittivity and Born charges with their ground state (16 atoms, 36 k-points, further k-points of its own for the field's response): 16 s on 16 vCPUs (Intel Xeon).", "phono3py and FourPhonon, phonon Boltzmann transport with three-phonon scattering and randomly sampled four-phonon processes, after a fit of force constants to given forces (16 atoms, 455 three-phonon q-points): 10 min on 16 vCPUs (AMD EPYC).", "Together these used 8.7 vCPU-hours."]}}